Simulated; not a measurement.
{"host": "amorphous W₆₄B₂₀N₁₆", "what": "The cells of an amorphous conductor, as hosts for diffusing guests.", "lab_check": "Only four hosts' densities were compared with measured ones, and with no pass mark. The main method's was 3% under that of Ta–Si–N (from Pokela et al.'s atomic density, 1991), 7% over that of Ni–P (Ogi et al., 2002), 0.2% under that of CuZr (as quoted in arXiv:2508.11989), and 3% under that of Pd₄Si (as quoted by Rodríguez et al., 2022).", "method": "Plane-wave PAW r²SCAN, with a Gaussian smearing of 0.1 eV. The lattices and values are on a shifted 2×2×2 mesh, and the atoms were last relaxed at the one k-point (¼, ¼, ¼). PBEsol's and RPBE's densities only scale those cells to the same pressure. The states at the Fermi level are a mean over 0.5 eV, of both spins. Neighbours lie within 0.45 Å of the sum of the two covalent radii.", "cells": "3 periodic cells with no surface, chosen from four or five for a low energy and no strong Bragg peak, though so small a cell can be partly ordered or demixed. Learned potentials quenched them from the melt (NEP89, under 1 GPa, at about 10 and 200 K/ps; PET-MAD-S 1.6 at about 400 K/ps), with springs to keep hot anions from pairing. The learned PET-MAD-S 1.6 annealed each briefly and kept whichever of 630 or more local disturbances, swaps of unlike atoms among them, lowered it, and r²SCAN relaxed it to about zero stress. Such a glass can still settle further, and a deposited film can be more porous, less pure or crystalline.", "atoms_in_a_cell": {"B": 22, "N": 18, "W": 70}, "in_r²SCAN_without_spin": {"density_g_cm3": 16.06, "one_cell's_rough_bulk_modulus_GPa": 290, "states_at_the_Fermi_level_per_eV_and_atom": 0.43, "mean_Bader_charges_e": {"B": -0.95, "N": -1.54, "W": 0.7}}, "density_g_cm3": {"r²SCAN": 16.06, "PBEsol": 16.25, "RPBE": 15.64}, "neighbours_in_r²SCAN": {"B around B": {"count": 0.67, "mean_Å": 1.8}, "N around B": {"count": 0.02, "mean_Å": 1.49}, "W around B": {"count": 7.14, "mean_Å": 2.38}, "B around N": {"count": 0.02, "mean_Å": 1.49}, "W around N": {"count": 5.0, "mean_Å": 2.1}, "B around W": {"count": 2.24, "mean_Å": 2.38}, "N around W": {"count": 1.29, "mean_Å": 2.1}, "W around W": {"count": 10.75, "mean_Å": 2.98}}, "cells_in_r²SCAN_Å": [{"lattice": [[11.235, -0.11, 0.127], [-0.108, 11.122, -0.0], [0.127, 0.002, 10.972]], "atoms": "B 10.76 6.13 2.78; B 9.77 1.48 4.71; B 9.33 10.55 8.32; B 6.17 2.94 10.51; B 3.70 8.70 5.73; B 6.91 8.79 3.12; B 4.29 10.47 10.71; B 0.76 7.58 2.88; B 5.09 0.58 7.91; B 3.25 10.36 2.96; B 2.48 5.28 8.18; B 2.79 6.98 10.82; B 7.59 9.28 1.61; B 3.29 10.44 4.85; B 1.87 2.07 10.32; B 9.56 1.16 7.89; B 4.21 2.86 4.95; B 5.97 7.67 10.14; B 8.47 9.80 3.16; B 10.08 1.79 1.15; B 4.37 7.92 10.93; B 10.93 5.82 10.01; N 0.25 3.16 7.94; N 2.09 11.05 7.44; N 8.82 3.98 7.48; N 4.80 6.85 2.69; N 7.46 5.24 5.28; N 8.85 8.25 9.17; N 5.41 4.21 2.22; N 1.96 5.67 4.55; N 2.63 4.22 1.09; N 0.43 9.40 0.29; N 6.61 9.11 7.23; N 5.20 4.89 8.50; N 7.32 2.50 4.73; N 6.38 0.59 2.78; N 1.67 3.39 3.35; N 8.27 5.05 0.12; N 9.44 8.79 6.04; N 10.36 6.37 6.84; W 2.26 3.11 8.31; W 3.67 3.43 2.83; W 3.19 0.54 9.21; W 2.45 9.22 10.48; W 10.42 8.92 4.16; W 7.74 2.64 8.74; W 6.14 7.61 1.33; W -0.00 8.34 6.80; W 5.21 10.34 6.14; W 6.35 5.26 10.09; W 1.42 7.21 8.95; W 10.94 3.32 4.01; W 6.10 0.68 10.19; W 8.53 2.69 3.08; W 1.10 10.73 5.63; W 10.19 4.74 1.05; W 4.75 8.84 3.83; W 8.83 7.08 10.88; W 9.30 0.70 10.12; W 5.91 2.26 1.67; W 5.14 9.48 8.83; W 4.18 5.65 1.02; W 1.94 8.55 4.52; W 0.33 0.16 8.25; W 6.52 6.70 4.01; W 11.00 2.85 9.99; W 4.16 6.68 8.94; W 5.31 7.49 6.50; W 0.31 7.32 0.67; W 5.40 10.29 1.60; W 9.77 9.56 1.25; W 4.29 4.52 6.66; W 8.82 7.45 2.67; W 3.18 0.71 1.13; W 8.93 5.13 3.90; W 2.49 6.71 6.40; W 5.95 2.00 6.20; W 6.05 4.00 4.19; W 7.69 0.45 4.46; W 8.19 2.93 0.29; W 1.15 9.92 2.24; W 2.03 1.33 3.85; W 3.88 2.93 10.88; W 10.61 9.07 9.60; W 7.14 5.01 1.81; W 7.68 9.57 10.40; W 0.12 6.30 4.86; W 5.06 2.80 8.57; W 1.77 4.93 10.39; W 0.12 2.12 6.22; W 2.12 3.84 5.35; W 7.46 0.07 7.67; W 9.69 10.80 6.12; W 3.33 1.40 6.49; W 1.60 5.46 2.44; W 6.89 4.89 7.25; W 1.04 2.74 1.42; W 3.04 7.92 1.96; W 3.90 5.95 4.25; W 8.69 2.52 6.23; W 0.50 0.38 0.06; W 7.27 7.35 8.39; W 10.66 0.44 3.10; W 4.72 0.86 3.86; W 8.09 0.44 1.65; W 9.06 4.99 9.15; W 7.54 9.05 5.25; W 8.62 6.78 6.05; W 0.28 5.15 7.73; W 2.76 9.18 7.62"}, {"lattice": [[11.504, 0.028, 0.014], [0.033, 10.971, -0.273], [0.014, -0.276, 10.966]], "atoms": "B 0.71 6.95 0.30; B 8.04 6.83 10.53; B 8.70 1.94 10.41; B 4.08 9.74 10.57; B 4.91 10.68 6.21; B 1.77 9.68 3.57; B 0.47 10.01 6.63; B 9.70 8.79 8.19; B 5.09 8.54 2.72; B 0.22 4.45 5.49; B 5.90 4.17 2.55; B 10.67 7.57 4.72; B 9.06 5.67 2.33; B 2.63 3.24 7.80; B 5.74 9.24 10.38; B 4.36 6.01 8.04; B 6.00 6.87 7.56; B 2.90 3.02 1.38; B 10.05 9.93 6.93; B 6.27 4.01 10.40; B 0.92 8.62 7.56; B 2.14 7.61 0.96; N 9.63 0.67 2.61; N 7.19 10.29 7.54; N 3.36 5.65 2.80; N 4.59 0.61 3.59; N 5.06 5.70 4.90; N 10.29 3.93 8.92; N 5.92 1.41 1.39; N 2.03 10.65 8.93; N 8.87 2.11 5.93; N 4.79 1.76 8.91; N 11.17 0.83 4.73; N 5.01 2.81 5.21; N 7.23 0.68 4.44; N 7.31 7.92 4.87; N 0.03 4.00 2.48; N 8.96 6.06 6.60; N 0.72 5.64 8.23; N 7.30 10.29 1.83; W 1.48 8.37 5.37; W 0.07 2.72 4.10; W 4.52 3.87 8.92; W 8.71 7.49 3.44; W 9.04 2.69 7.94; W 5.14 10.58 1.61; W 10.56 9.80 4.71; W 6.96 8.38 1.12; W 2.83 1.33 3.06; W 4.48 8.21 8.70; W 2.21 6.87 7.55; W 2.98 7.65 3.14; W 1.91 5.67 4.59; W 7.23 0.20 0.17; W 1.58 5.37 1.74; W 4.11 7.21 5.90; W 1.62 0.40 5.36; W 8.14 0.05 6.15; W 5.42 6.31 3.03; W 4.25 4.46 6.29; W 6.17 8.88 6.32; W 9.03 6.57 8.55; W 10.99 2.09 9.77; W 5.99 2.09 3.44; W 5.99 6.22 9.79; W 4.01 9.90 4.33; W 6.87 2.88 5.98; W 2.17 8.83 9.76; W 9.32 8.85 10.39; W 9.42 4.21 5.75; W 0.23 0.19 2.76; W 9.91 6.86 0.77; W 2.19 3.28 10.13; W 6.97 5.98 5.50; W 4.39 7.91 0.56; W 11.13 6.34 6.48; W 10.78 5.51 3.62; W 6.91 9.69 3.73; W 9.34 9.66 2.05; W 8.81 0.13 8.88; W 1.57 1.24 8.00; W 0.30 7.96 2.72; W 7.21 5.64 1.20; W 8.92 8.14 6.14; W 3.01 9.82 7.12; W 11.44 7.37 9.19; W 7.19 2.95 1.08; W 11.53 4.83 10.26; W 2.86 5.98 10.07; W 10.73 1.05 6.78; W 7.31 8.61 8.78; W 9.71 3.86 1.31; W 6.80 2.18 9.20; W 2.10 3.07 5.59; W 8.54 4.37 10.03; W 0.64 2.56 1.26; W 4.42 4.72 0.85; W 4.59 2.11 -0.04; W 0.37 3.73 7.64; W 3.77 3.79 3.48; W 11.36 10.25 8.87; W 9.99 0.80 0.64; W 8.81 1.97 3.89; W 0.12 9.30 0.47; W 4.19 1.67 6.93; W 5.43 -0.20 8.67; W 7.90 4.41 3.62; W 6.86 4.66 7.85; W 2.30 0.89 0.07; W 2.55 9.78 1.50"}, {"lattice": [[11.411, -0.103, -0.028], [-0.104, 10.961, -0.016], [-0.029, -0.016, 11.111]], "atoms": "B 11.12 4.13 5.59; B 5.45 5.69 9.05; B 1.26 9.71 0.95; B 10.17 3.86 2.45; B 11.07 5.94 10.89; B 4.49 9.36 2.71; B 3.75 7.59 6.74; B 8.49 9.13 9.61; B 5.45 1.38 8.84; B 2.97 9.48 3.67; B 8.49 2.79 10.54; B 1.00 3.02 1.52; B 2.03 1.96 2.37; B 7.70 0.21 3.68; B 4.82 4.50 6.36; B 6.59 10.62 0.19; B 10.41 0.67 0.92; B 8.90 7.46 2.58; B 9.34 0.69 4.20; B 2.63 1.26 6.73; B 5.73 4.35 7.81; B -0.09 10.53 1.53; N 2.95 7.47 10.71; N 1.56 5.94 8.96; N 2.56 5.06 0.64; N 4.27 9.72 9.80; N 6.70 2.26 1.90; N 6.04 7.08 3.72; N 9.14 7.93 6.00; N 3.15 4.39 4.19; N 2.64 7.63 5.73; N 0.68 9.38 6.75; N 5.99 1.06 5.63; N 0.11 7.01 5.36; N 0.68 9.37 9.31; N 2.40 0.55 9.53; N 8.94 1.75 7.80; N 7.29 10.20 7.15; N 2.04 5.32 6.60; N 7.45 4.91 1.39; W 3.41 5.20 8.16; W 5.53 9.20 6.62; W 10.57 5.57 3.95; W 2.78 8.15 1.54; W 9.57 2.91 4.52; W 1.26 1.16 0.15; W 7.72 6.81 4.92; W 10.77 1.93 9.01; W 10.63 9.81 10.58; W 1.11 4.32 10.36; W 6.29 10.06 9.18; W 3.18 -0.00 1.93; W 1.59 7.30 4.00; W 10.66 8.65 8.00; W 1.09 3.69 3.78; W 4.29 7.84 4.43; W 0.61 4.46 7.78; W 1.35 7.07 7.18; W 1.07 7.65 10.15; W 5.90 0.34 2.16; W 8.05 8.67 0.66; W 0.52 2.13 6.24; W 4.73 3.50 9.73; W 10.94 7.84 1.40; W 7.09 4.72 10.52; W 4.31 5.97 11.06; W 5.64 6.51 6.87; W 6.67 7.37 9.87; W 9.29 10.12 2.45; W 0.82 9.66 3.26; W 0.93 0.06 8.22; W 8.41 9.79 5.27; W 2.23 0.89 4.43; W 6.72 9.00 3.32; W 3.91 2.67 3.38; W 9.49 7.07 9.84; W 9.34 5.67 1.14; W 10.97 10.64 5.48; W 5.60 4.01 1.70; W 0.66 5.43 1.72; W 4.13 0.58 10.65; W 7.28 2.73 8.56; W 3.25 3.15 0.79; W 7.98 8.18 7.58; W 8.66 1.83 2.11; W 7.80 5.49 8.00; W 5.32 5.19 4.25; W 7.93 1.25 6.06; W 10.49 2.85 0.51; W 6.39 1.94 11.00; W 8.06 4.67 3.34; W 9.75 4.46 9.60; W 2.39 2.43 8.76; W 7.10 4.03 5.91; W 4.68 10.89 4.50; W 2.53 9.70 6.03; W 5.20 9.03 0.56; W 9.56 3.47 7.06; W 4.93 2.29 6.79; W 8.60 0.43 10.71; W 10.20 8.16 4.29; W 9.07 10.72 8.15; W 11.32 1.27 3.04; W 3.22 5.57 2.58; W 3.78 10.90 8.03; W 2.71 3.57 5.99; W 6.48 2.30 3.99; W 10.13 6.18 6.78; W 6.33 6.58 1.77; W 4.19 7.92 8.96"}], "run_times": ["r²SCAN relaxations of a host's cell, and its pressures in PBEsol and RPBE, in the DFT code, 3 runs (110 atoms): 42 to 64 s each on one H200.", "r²SCAN relaxations of a host's cell, and its pressures in PBEsol and RPBE, in the DFT code (110 atoms): 45 s on one H100.", "a search for open vacancies on the learned potential PET-MAD-S 1.6, 3 runs (110 atoms): 1,616 to 1,937 s each on 8 vCPUs (AMD EPYC, Intel Xeon).", "a search for paths on the learned potential PET-MAD-S 1.6, 3 runs (109 atoms): 1,595 to 1,927 s each on 4 vCPUs (Intel Xeon).", "r²SCAN relaxations and elastic bands in the DFT code, for a hop into a vacancy, 12 runs (109 atoms): 29 to 62 s each on one H200.", "searches for lower electronic states, and single points in r²SCAN, PBEsol and RPBE, in the DFT code, 3 runs (110 atoms): 34 to 39 s each on one H200.", "r²SCAN relaxations at two volumes in the DFT code (110 atoms): 15 s on one H200."]}